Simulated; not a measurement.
{"formula": "SrHg2Br6", "space_group": "C2/m", "property": "refractive index and optical absorption", "method": {"name": "r²SCAN+rVV10 by independent particles, moved to HSE06's gap, without excitons, local fields, phonons or spin–orbit coupling", "program": "dft", "known_error": "In our tests on 54 crystals with direct gaps over 1.2 eV, it missed the refractive index measured below the gap by 3% on average, while Abbe numbers were about a quarter too high, and absorption near the edge was often only half the measured."}, "notes": ["Local fields would lower the index and the absorption most for light polarised perpendicular to its layers. In our tests on four layered semiconductors, that index less the one within the layers was 0.2 to 0.6 too high, so a large birefringence may be half the real one, and a small one many times too small or of the wrong sign. If p, d or f levels of Hg form a band edge, spin–orbit coupling mixes them, which can shrink the spread between polarisations.", "The onsets share the error of HSE06's gap. In our tests on 150 semiconductors to which it gave 1 to 4 eV, HSE06 missed the measured gap by 0.3 eV on average, and was up to about 1 eV too narrow in ionic ones.", "The remaining notes are on the crystal's structure and ground state.", "The gap of a halide in r²SCAN+rVV10 is typically 25 to 35% too narrow, by our tests."], "caution": "Some of these results are doubtful; see the notes after them.", "values": {"refractive_index_at_long_wavelengths": 2.05, "electronic_permittivity": 4.21, "refractive_index_at_589_nm": 2.19, "refractive_index_at_589_nm_by_polarisation": {"nearly perpendicular to the ab plane": 2.05, "along b": 2.17, "at 5° from a": 2.33}, "birefringence_at_long_wavelengths": 0.213, "birefringence_at_589_nm": 0.286, "abbe_number": null, "onset_of_direct_absorption_at_1_per_μm_eV": 2.54, "onset_above_band_gap_eV": 0.17, "onset_of_direct_absorption_at_10_per_μm_eV": 3.32, "direct_absorption_at_589_nm_per_μm": 0, "efficiency_of_an_ideal_solar_cell_0.5_μm_thick_by_direct_absorption_percent": 10.5}, "structure": {"cell": {"a": 14.525, "b": 4.486, "c": 10.029, "beta": 116.62}, "sites": [["Sr", "2a", 0, 0, 0], ["Hg", "4i", 0.1673, 0, 0.7143], ["Br", "4i", 0.0168, 0, 0.3173], ["Br", "4i", 0.2729, 0, 0.3712], ["Br", "4i", 0.3507, 0, 0.9805]], "relaxed_in": "r²SCAN+rVV10", "starting_structure": "a calculated one from the Alexandria database"}, "ground_state": {"method": "r²SCAN+rVV10", "program": "dft", "energy_above_hull_meV_per_atom": 62, "magnetic_order": "none"}, "notes_on_the_results": {"notes": ["Every transition is moved up by 0.67 eV, which makes the least direct gap 2.51 eV, as in HSE06. The band gap in HSE06 is 2.37 eV, and without phonons nothing is absorbed between the two.", "The transition across r²SCAN+rVV10's least direct gap, at Γ, is allowed: its Kane energy 2|p|²/m is 2.05 eV, as a mean over polarisations.", "Some polarisation reaches 1 per μm at 2.51 eV, and at 2.79 eV all of them do, a spread of 0.28 eV. The first polarisation lies at 3° from a and the last along b, 90° apart.", "Up to 10 eV, the mean ε₂, smoothed by 0.1 eV, has a peak of 3.5 at 4.5 eV.", "The mean index rises by 0.1980 from 656 to 486 nm, for an Abbe number of 6.0, which doesn't count, since the crystal absorbs at or near those wavelengths.", "Sunlight (AM1.5G) offers 7.9 mA/cm² above the band gap of 2.37 eV, of which a film 500 nm thick on a mirror, with no reflection at its front, absorbs 5.5 by direct transitions. With only the radiative loss of a perfect absorber with that gap, a film's efficiency would be 10.5%.", "Spin–orbit coupling, which is left out, narrows the least direct gap by 0.06 eV, and may move the onsets by as much.", "The remaining notes are on the crystal's structure and ground state.", "The crystal's relaxation moved far from the starting structure."]}, "run_times": {"this_property": ["HSE06 single point with band energies (9 atoms, 36 k-points, bands at 3 k-points): 24 s on 16 vCPUs (Intel Xeon).", "r²SCAN+rVV10 single point with independent-particle optics (9 atoms, 81 k-points, 102 bands, k·p interpolation between the k-points): 90 s on 4 vCPUs (Intel Xeon).", "r²SCAN+rVV10 single point with independent-particle optics (9 atoms, 81 k-points, 1 k-point for the optics, 24 empty bands): 38 s on 4 vCPUs (Intel Xeon).", "Together these used 15 vCPU-minutes."]}}